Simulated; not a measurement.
{"formula": "Ca2NBr", "space_group": "R-3m", "property": "relaxed structure and formation energy", "method": {"name": "r²SCAN", "program": "dft", "known_error": "On compounds other than oxides and halides in our tests, it missed measured formation enthalpies by 0.06 eV per atom and volumes by 1.6% on average. Its competing phases and elements may have used any of our builds. Put on one zero, their energies agreed within 0.13 meV per atom in nine of ten, but about one magnetic run in fifty ended in another state."}, "notes": ["A learned potential took the relaxation's first steps, and DFT finished it. No distortion of lower symmetry was looked for, except any that an order of spins or orbitals brings, so the crystal may be unstable against one.", "The hull is built from a list of measured and predicted phases of these elements, in the same method. Most of those were relaxed by a learned potential and then loosely by DFT, which in a few left the potential's cell as it was.", "The formation energy is relative to fcc Ca, N₂ molecules and solid Br₂.", "The gap in r²SCAN is typically 20 to 30% too narrow, by our tests."], "caution": "Some of these results are doubtful; see the notes after them.", "structure": {"cell": {"a": 3.701, "c": 20.581}, "sites": [["Ca", "6c", 0, 0, 0.2744], ["N", "3a", 0, 0, 0], ["Br", "3b", 0, 0, 0.5]], "relaxed_in": "r²SCAN", "before_relaxation": {"source": "a calculated one from the Materials Project", "space_group": "R-3m", "cell": {"a": 3.71, "c": 20.589}, "sites": [["Ca", "6c", 0, 0, 0.2742], ["N", "3a", 0, 0, 0], ["Br", "3b", 0, 0, 0.5]]}}, "values": {"formation_energy_eV_per_atom": -1.641, "energy_above_hull_meV_per_atom": 0, "cohesive_energy_eV_per_atom": 4.21, "band_gap_eV": 2.8, "gap_is_direct": true, "least_direct_gap_eV": 2.8, "density_g_per_cm3": 3.55, "volume_Å3_per_atom": 20.34, "magnetic_order": "none", "dimensions_of_bonding": 3, "is_polar": false, "nearest_neighbours_Å": {"Ca–N": 2.46, "Ca–Br": 3.08}, "neighbours": {"Ca": "3 N at 2.46 Å and 3 Br at 3.08 Å [CaN₃Br₃ octahedron, angles 74 to 98°]", "N": "6 Ca at 2.46 Å", "Br": "6 Ca at 3.08 Å"}, "shortest_distances_of_other_pairs_Å": {"Ca–Ca": 3.23}, "lowest_mixture_of_other_formulas": [{"formula": "Ca3NBr3", "space_group": "P2_1/m", "share_of_atoms": 0.438, "formation_energy_eV_per_atom": -1.902, "structure_is_from": "Alexandria"}, {"formula": "Ca4N2Br", "space_group": "R-3m", "share_of_atoms": 0.438, "formation_energy_eV_per_atom": -1.316, "structure_is_from": "Alexandria"}, {"formula": "CaN", "space_group": "C2/m", "share_of_atoms": 0.125, "formation_energy_eV_per_atom": -0.856, "structure_is_by_analogy": true}], "energy_above_that_mixture_meV_per_atom": -126}, "notes_on_the_results": {"notes": ["Through its 3 N and 3 Br, Ca shares edges with 12 Ca, and corners with 6 Ca (Ca–N/Br–Ca 180°).", "Another structure of this formula, one built by analogy with a form of Ca₂NI, in space group P6_3/mmc, lies 1 meV per atom above the crystal, which counts as a tie, and has nearly the same volume.", "The relaxed crystal is itself among the listed phases, one from the Materials Project, and the Materials Project or the COD lists a sample in its space group.", "No moments survive from a start with parallel spins.", "The band gap is direct, at the zone-boundary point k = (0, 0.5, 1). Here k is in the reciprocal axes of the conventional cell."]}, "run_times": {"relaxation_and_ground_state": ["r²SCAN single point, 2 runs (4 atoms): 3 s (108 k-points, spin-polarised) and 3 s (500 k-points) on 4 vCPUs (AMD EPYC).", "r²SCAN relaxation (4 atoms, 108 k-points, 4 steps): 3 s on 4 vCPUs (AMD EPYC).", "r²SCAN single point with band energies, 3 runs (4 atoms, 108 k-points): from 4 s (bands at 34 k-points) to 7 s (bands at 94 k-points) on 4 vCPUs (AMD EPYC), summing to 16 s.", "Together these used 1.7 vCPU-minutes."]}}